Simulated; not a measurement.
{"formula": "Er2Zn17", "space_group": "R-3m", "property": "electric field gradients and quadrupole couplings", "method": {"name": "r²SCAN", "program": "our DFT code", "known_error": "In our tests on 74 crystals, 83 quadrupole couplings of various elements lay typically 10% from the measured ones, and within 25% four times in five, though small ones can be far off."}, "notes": ["The gradients are for atoms at rest. Vzz is the tensor's principal value of largest size. A coupling is the size of eQVzz/h, for the isotope's tabulated quadrupole moment Q (Stone, IAEA, INDC(NDS)-0833, 2021). A site's number counts its element's sites in the structure's order.", "In our tests on five metals of lanthanides with 4f in the core, each relaxed in both codes, our DFT code's and VASP's gradients at atoms other than the lanthanide and Pt differed by up to a quarter, and small ones and their asymmetries by more.", "Any hyperfine field from the 4f moments of Er is left out.", "The remaining notes are on the crystal's structure and ground state.", "Er is calculated as trivalent, with its 4f electrons held in the core, so their moment and levels are left out. Its PAW file is pslibrary's, regenerated with an added f projector that was set by agreement with VASP."], "caution": "Some of these results are doubtful; see the notes after them.", "values": {"sites": {"Er": {"Vzz_1e21_V_per_m2": null}, "Zn1": {"Vzz_1e21_V_per_m2": -3.07, "asymmetry": 0.0, "Vzz_axis": "along c (towards a neighbouring Zn)", "isotope": "67Zn", "quadrupole_coupling_size_MHz": 9.06, "highest_NQR_line_MHz": 2.72}, "Zn2": {"Vzz_1e21_V_per_m2": -1.17, "asymmetry": 0.03, "Vzz_axis": "at 38° to its shortest bond (to Zn)", "isotope": "67Zn", "quadrupole_coupling_size_MHz": 3.44, "highest_NQR_line_MHz": 1.03}, "Zn3": {"Vzz_1e21_V_per_m2": -3.25, "asymmetry": 0.74, "Vzz_axis": "at 47° to its shortest bond (to Zn)", "isotope": "67Zn", "quadrupole_coupling_size_MHz": 9.6, "highest_NQR_line_MHz": 2.65}, "Zn4": {"Vzz_1e21_V_per_m2": 1.41, "asymmetry": 0.42, "Vzz_axis": "at 88° to its shortest bond (to Zn)", "isotope": "67Zn", "quadrupole_coupling_size_MHz": 4.17, "highest_NQR_line_MHz": 1.21}}}, "structure": {"cell": {"a": 8.816, "c": 12.934}, "sites": [["Er", "6c", 0, 0, 0.3349], ["Zn", "6c", 0, 0, 0.0996], ["Zn", "9d", 0.5, 0, 0.5], ["Zn", "18f", 0.2973, 0, 0], ["Zn", "18h", 0.1622, 0.8378, 0.4861]], "relaxed_in": "r²SCAN", "starting_structure": "a measured one from the Crystallography Open Database"}, "ground_state": {"method": "r²SCAN", "program": "our DFT code", "energy_above_hull_meV_per_atom": 0, "magnetic_order_without_4f_moments": "none"}, "notes_on_the_results": {"notes": ["In 10²¹ V/m², Vzz comes out as +0.12 (asymmetry 0.00) at Er. That isn't given as a value, since the 4f electrons are frozen as a round shell, which leaves out their own gradient.", "At Zn2, a coarser mesh of k-points changes the gradient by 10%.", "At Zn4, a coarser mesh of k-points changes the gradient by 7%."]}, "run_times": {"this_property": ["Our DFT code, r²SCAN single point with electric field gradients, 2 runs (19 atoms): 18 s (400 k-points) and 22 s (704 k-points) on 16 vCPUs (AMD EPYC)."]}}